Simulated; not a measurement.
{"formula": "CuAs2O4", "space_group": "P4_2/mbc", "property": "Bader charges", "method": {"name": "r²SCAN, with Bader's analysis of the density", "program": "our DFT code", "known_error": "In our tests on over 100 crystals, our DFT code's and VASP's mean charges of an element differed by 0.01 e in the median, and by about 0.3 e at most, in perchlorates, where our DFT code's match a calculation with all the electrons."}, "notes": ["A Bader charge is not an oxidation state: in a salt it's usually smaller, and in an alloy it also counts how the atoms share the space.", "Our own script averages the atoms' charges, and gives any maximum of the density on a bond between two like atoms of a non-metal or metalloid to those atoms.", "The remaining notes are on the crystal's structure and ground state.", "r²SCAN can choose the wrong magnetic order, or give one to a crystal that really has none."], "caution": "The crystal's structure or ground state is in some doubt; see the notes after the results.", "structure": {"cell": {"a": 8.683, "c": 5.543}, "sites": [["Cu", "4d", 0, 0.5, 0.25], ["As", "8h", 0.1587, 0.2035, 0], ["O", "8g", 0.2047, 0.7047, 0.25], ["O", "8h", 0.1222, 0.4039, 0]], "relaxed_in": "r²SCAN", "starting_structure": "a measured one from the Crystallography Open Database"}, "values": {"mean_charges_e": {"Cu": 1.25, "As": 1.8, "O": -1.21}, "mean_basin_volumes_Å3": {"Cu": 9.3, "As": 20.2, "O": 13.7}}, "ground_state": {"method": "r²SCAN", "program": "our DFT code", "energy_above_hull_meV_per_atom": 0, "magnetic_order": "ferromagnetic"}, "notes_on_the_results": {"notes": ["The remaining notes are on the crystal's structure and ground state.", "Without a U, the gap in r²SCAN of a compound with moments on an open d shell can be several times too narrow."]}, "run_times": {"this_property": ["Our DFT code, r²SCAN single point with Bader charges (28 atoms, 128 k-points, spin-polarised): 43 s on 16 vCPUs (AMD EPYC)."]}}